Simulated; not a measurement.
{"formula": "Ag5F8", "space_group": "C2/m", "property": "orbital make-up of the electronic states", "method": {"name": "r²SCAN, with Löwdin's projections of the states", "program": "our DFT code", "known_error": "In our tests on 61 crystals, our DFT code and VASP agreed within 0.05 eV on a centre and 1 point on a share nine times in ten, but another choice of orbitals often changes a share by 10 to 60% of itself, and typically moves a centre by 0.1 eV, or by 0.3 for an early metal's d and 0.7 for a metal's p."}, "notes": ["Our DFT code projects the states on free atoms' orbitals, made orthogonal by Löwdin's method, and our own script averages over energy, so counts and shares are approximate.", "A shell's centre is the mean energy of the middle 80% of its filled states, over all its element's atoms, and its marks are the means around their 10% and 90% points. Its count includes its share of the bonds, so a formally empty shell has one too.", "What a shell has below the lowest energy that is counted, as in the 2s bands of N, O and F, is left out, so its count can be short.", "Energies are from the Fermi level, and states are counted down to −12 eV. A shell may have gaps between its marks, so its centre is a mean and needn't be a level. Weight in a distant band can pull a mark far out, and the centre too.", "Densities of states are of both spins, and are converged to about 5%, except beside narrow peaks and in dips. Those at the Fermi level are averaged over about 0.1 eV, so beside a steep edge they take in its tail.", "The rest of the states lies in shells that aren't named, such as most elements' outer s, or in no orbital, as between the atoms. Most metals' empty p shells aren't projected on, so their neighbours' counts and shares take in part of that weight.", "The remaining notes are on the crystal's structure and ground state.", "Without a U, r²SCAN can turn an insulating oxide or halide with moments into a metal.", "r²SCAN can give a metal moments that are too large, or that the real one lacks, and can choose the wrong order."], "caution": "The crystal's structure or ground state is in some doubt; see the notes after the results.", "structure": {"cell": {"a": 9.536, "b": 7.139, "c": 7.922, "beta": 132.01}, "sites": [["Ag", "2a", 0, 0, 0], ["Ag", "4h", 0, 0.2364, 0.5], ["Ag", "4i", 0.4184, 0, 0.0947], ["F", "4i", 0.205, 0, 0.6801], ["F", "4i", 0.3366, 0, 0.3155], ["F", "8j", 0.0498, 0.2052, 0.8643]], "relaxed_in": "r²SCAN", "starting_structure": "a calculated one from the Alexandria database"}, "values": {"filled_shells": {"Ag 4d": {"electrons_per_atom": 9.5, "centre_eV": -2.29, "lower_mark_eV": -4.9, "upper_mark_eV": -0.9}, "F 2p": {"electrons_per_atom": 5.7, "centre_eV": -3.93, "lower_mark_eV": -5.6, "upper_mark_eV": -1.3}}, "states_at_the_fermi_level_per_eV_per_atom": 0.23, "mean_states_per_eV_per_atom_in_ranges_from_the_fermi_level": {"−1.5 to 0 eV": 0.85, "−0.3 to 0 eV": 0.3, "0 to 0.3 eV": 0.24, "0 to 1.5 eV": 0.15}, "shares_at_the_fermi_level_percent": {"Ag 4d": 60, "F 2p": 38, "the rest": 2}, "states_at_the_fermi_level_per_eV_per_atom_of_its_element": {"Ag 4d": 0.35, "F 2p": 0.14}}, "ground_state": {"method": "r²SCAN", "program": "our DFT code", "energy_above_hull_meV_per_atom": 55, "magnetic_order": "ferrimagnetic", "kind_of_order_is_decided_in_this_method": false}, "notes_on_the_results": {"notes": ["Within 1.5 eV of the Fermi level the density of states, per eV and atom and averaged over about 0.1 eV, is highest (1.53) at the lower end of that range. Within 1.5 eV of the Fermi level it is lowest (0.000) at +1.40 eV.", "The remaining notes are on the crystal's structure and ground state.", "The crystal's relaxation moved far from the starting structure.", "Started from a learned potential's guess instead, DFT relaxes the crystal into another form, with space group C2/m and 14.94 Å³ per atom, which is 21 meV per atom lower, and which the energy above the hull doesn't count.", "The magnetic order is undecided, since the lowest states are too close to rank with confidence."]}, "run_times": {"this_property": ["Our DFT code, r²SCAN single point with density of states (13 atoms, 7×7×7 k-mesh, 13×13×13 k-mesh for the density of states, spin-polarised): 1.8 min on 16 vCPUs (AMD EPYC)."]}}